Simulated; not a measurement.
{"formula": "KSrCoH6", "space_group": "F-43m", "property": "point defect", "of": {"defect": "interstitial H"}, "method": {"name": "r²SCAN supercell at one k-point, searched from several starting structures in PBEsol, corrected for its size, and set against HSE06's band edges", "program": "VASP 6.6.1, with our DFT code for the band edges and the permittivity, and pydefect 0.10.1 for the correction"}, "notes": ["Charges from +1 to −1 were calculated, in a supercell of 72 atoms whose images lie 10.7 Å apart. There, at one mean-value k-point, away from Γ, VASP relaxed eleven defect structures with PBEsol, and then, with r²SCAN, the best at each charge that the defect held. A relaxation stops, often at its first step in the second functional, once it is predicted to gain under 4 meV more in the first or 8 meV in the second, and that gain is counted. One that runs out of steps may have up to 50 meV left. The size correction (after Kumagai and Oba) uses a static permittivity of 7.7.", "The remaining notes are on the crystal's structure and ground state.", "The gap in r²SCAN is typically 20 to 30% too narrow, by our tests."], "caution": "Some of these results are doubtful; see the notes after them.", "values": {"host_band_gap_eV": 4.38, "stable_charges": [1, 0, -1], "transition_levels": [{"charges": "+1/0", "above_valence_band_eV": 3.12, "below_conduction_band_eV": 1.26, "kind": "electron localised at the defect"}, {"charges": "0/-1", "above_valence_band_eV": null, "below_conduction_band_eV": null}], "formation_energy_with_fermi_level_at_valence_band_top_eV": {"+1": -1.47, "0": 1.65, "-1": 5.21}, "formation_energy_with_fermi_level_in_mid_gap_eV": 0.72, "growth_for_these_energies": {"chemical_potentials_from_elements_at_0_K_eV": {"H": -0.53}, "in_equilibrium_with": ["elemental Co", "solid KH from the Materials Project", "solid Sr₂CoH₆ (structure by analogy)"]}, "unpaired_electrons": {"+1": 0, "0": 1, "-1": 0}}, "structure": {"cell": {"a": 7.536}, "sites": [["K", "4a", 0, 0, 0], ["Sr", "4b", 0.5, 0.5, 0.5], ["Co", "4c", 0.25, 0.25, 0.25], ["H", "24g", 0.0448, 0.25, 0.25]], "relaxed_in": "r²SCAN", "starting_structure": "a calculated one, made by putting other elements into a structure from the Materials Project or the Crystallography Open Database and relaxing it with the learned potential PET-OMat"}, "ground_state": {"method": "r²SCAN", "program": "our DFT code", "energy_above_hull_meV_per_atom": 0, "magnetic_order": "none"}, "notes_on_the_results": {"notes": ["Aligned by the mean electrostatic potential, HSE06's valence-band top lies 1.50 eV below r²SCAN's, and its conduction-band bottom 0.50 eV above r²SCAN's, whose gap is 2.37 eV with the supercell's settings. Unless it is said below, a deep level stays put while those edges move, so its depth changes by that edge's shift.", "At the level (+1/0) the electron is localised on a single Co (one with 7 H neighbours). Its energy is taken from the orbital that it fills, in the distorted cell with that orbital empty, since r²SCAN would spread it out, and moves with the conduction-band bottom from r²SCAN to HSE06. The level (0/−1) isn't settled, since if the localised electron comes out too deep, it comes out too near the conduction band. The crossing (+1/−1) doesn't depend on that, and lies 3.34 eV above the valence-band top.", "At a charge of −1, it has 6 H at 2.26 to 2.30 Å. At a charge of +1, it has 1 H at 1.02 Å. At a charge of 0 the defect has the localised electron. 69% of its orbital is on one Co, with 7% on one H nearby. The Co's 7 bonds to H, of 1.48 to 1.53 Å, lengthen by between 0.04 and 0.26 Å. Another bond of 1.02 Å, between two H, shortens by 0.18 Å.", "By these energies the crystal can't form from H₂ at 1000 K and 1 bar (−0.71 eV for H), so the growth that needs the least of that gas is taken, whether or not it is the best. From H₂ gas at 1000 K and 1 bar, whatever else that would form, H⁺ costs −1.29 eV with the Fermi level at the valence-band top.", "These further numbers aren't settled. The distortion that traps the electron costs 1.07 eV, so that its light would peak at 2.05 eV.", "These numbers aren't settled, and are only for information. Counted from the valence-band top, the runs put the level (0/−1) at 3.56 eV.", "With the Fermi level less than 1.47 eV above the valence-band top its energy is below zero, so it would form until it had pushed the Fermi level back.", "The charge 0 is stable by only 0.22 eV, which is within this method's error, so it may not be stable at all. Only its likeliest places were calculated, so a lower one may have been missed. Only the nearest neighbours are listed, so longer bonds may be left out. HSE06 may make the gap of a non-magnetic compound of Co far too wide, as it does pyrite's by over 1 eV, so levels may lie nearer one edge or both than is given. The edges' error also passes into the formation energies of charged states, and of those with a shallow or localised carrier."], "on_the_method": {"known_error": "This sort of defect wasn't checked systematically, but donors' levels deeper than 0.1 eV were 0.4 eV from measured ones on average, and anion vacancies' 0.6 eV; formation energies were 0.5 eV off for Schottky and Frenkel pairs, nearly all in halides, and a like calculation of neutral oxygen vacancies was 0.8 eV off."}}, "run_times": {"this_property": ["Our DFT code, r²SCAN single point (9 atoms, 5×5×5 k-mesh): 6 s on 4 vCPUs (Intel Xeon).", "Our DFT code, HSE06 single point with band energies (9 atoms, 5×5×5 k-mesh, bands at 2 k-points): 15 s on 16 vCPUs (Intel Xeon).", "Our DFT code, r²SCAN single point with band energies (9 atoms, 6×6×6 k-mesh, bands at 4 k-points): 9 s on 4 vCPUs (Intel Xeon).", "Our DFT code, r²SCAN DFPT Γ-point phonons, permittivity and Born charges with their ground state (9 atoms, 5×5×5 k-mesh, further k-points of its own for the field's response): 47 s on 4 vCPUs (Intel Xeon).", "pydefect, finite-size charge corrections, 14 runs: 2 to 3 s each on 4 vCPUs (AMD EPYC), summing to 29 s.", "Its runs, timed or not, include those on the perfect crystal, and any on an element, but not those behind its hull of competing phases."]}}